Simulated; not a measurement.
{"formula": "ScSb3Te6", "space_group": "R-3m", "property": "vacancy", "of": {"defect": "Sb vacancy", "ends_as": "Te on Sb's site beside a vacancy of Te", "charge": 0}, "method": {"name": "r²SCAN+rVV10 supercell, relaxed in a fixed cell", "program": "dft", "known_error": "In 25 pure metals the vacancy's energy was 0.3 eV from the measured one on average and up to 1.1 eV off, and five vacancies other than O's in compounds with a gap were 0.2 to 1.1 eV too low; no alloy or metallic compound was checked, and of magnetic compounds only two oxides, whose O vacancies were 0.3 and 0.9 eV too high."}, "notes": ["It is in a supercell of 60 atoms that repeats every 11.5 Å.", "In the compound the chemical potential of Sb is at most its element's, and wherever it is lower, the vacancy costs less by as much.", "Only the neutral defect was calculated, though in a crystal with a gap a charged one may cost less.", "The values leave out spin–orbit coupling.", "The remaining notes are on the crystal's structure and ground state.", "Without spin–orbit coupling, a narrow gap in r²SCAN+rVV10 of a compound of Sb, Te, Hg or Tl can be too wide as well as too narrow."], "caution": "Some of these results are doubtful; see the notes after them.", "values": {"formation_energy_with_its_atom_put_in_its_element_eV": 1.73, "the_same_with_no_atom_moved_eV": 2.27, "element_as": "rhombohedral Sb (space group R-3m)", "change_of_net_moment_muB": null}, "structure": {"cell": {"a": 8.486, "c": 31.159}, "sites": [["Sc", "6c", 0, 0, 0.3897], ["Sb", "18h", 0.166, 0.834, 0.9348], ["Te", "3a", 0, 0, 0], ["Te", "6c", 0, 0, 0.2133], ["Te", "9e", 0.5, 0, 0], ["Te", "18h", 0.1575, 0.8425, 0.5524]], "relaxed_in": "r²SCAN+rVV10", "starting_structure": "an ordered model of a disordered alloy, made by putting other elements into a structure from the Materials Project or the Crystallography Open Database and relaxing it with the learned potential PET-OMat"}, "ground_state": {"method": "r²SCAN+rVV10", "program": "dft", "energy_above_hull_meV_per_atom": 8, "magnetic_order": "none"}, "notes_on_the_results": {"notes": ["In the unrelaxed cell, electrons or holes crowd the bands, for which our own rough estimate has taken 0.17 eV off. Without such corrections, relaxing gains 0.72 eV.", "Relaxing moves the nearest atoms: 6 Te by between 2.34 Å inwards and 0.10 Å outwards. One Te atom moves into the empty site and leaves its own, so the defect is an antisite beside a vacancy of Te. The distances that shorten by 0.4 Å or more, to under 3.6 Å, are 2 Te–Te from 4.25 to 2.85 Å and 2 Te–Te from 4.47 to 3.55 Å.", "It has no moment in this cell, where both spins share an odd number of electrons equally, though a lone vacancy would have at least one unpaired. The crystal's gap in r²SCAN+rVV10 is 0.70 eV, and the vacancy leaves 1.0 electrons in levels about 0.1 eV under the conduction band. In so small a cell, the vacancy's energy can lie 0.5 eV from a lone one's.", "A learned potential (PET-OMat) gave DFT its first guess, and found no other low minimum by pushing the atoms around this vacancy. Four further starting structures for DFT had a new bond between two of the vacancy's anions. One of those gave the lowest form. Also relaxed: the same site from its first guess, at the same energy (its largest move is Sb's 0.18 Å); the same site from a starting structure with bonded anions, 0.56 eV higher (its largest move is Te's 1.75 Å and its shortest new contact is Te–Te at 2.79 Å)."]}, "run_times": {"this_property": ["The learned potential PET-OMat, relaxations of a supercell with a vacancy (59 atoms, 1 defect position): 46 s on 16 vCPUs (AMD EPYC).", "r²SCAN+rVV10 relaxation in a fixed cell, 8 runs (6 k-points): from 63 s (59 atoms, 5 steps) to 3.0 min (59 atoms, spin-polarised, 6 steps) on 16 vCPUs (AMD EPYC), summing to 17 min.", "r²SCAN+rVV10 single point, 16 runs: from 18 s (20 atoms, 72 k-points) to 4.8 min (59 atoms, 24 k-points, spin-polarised) on 16 vCPUs (AMD EPYC), summing to 33 min.", "r²SCAN+rVV10 single point (20 atoms, 18 k-points): 26 s on 4 vCPUs (AMD EPYC).", "Together these used 13 vCPU-hours.", "Its runs, timed or not, include those on the perfect crystal, but not any shared ones behind its element's energy."]}}